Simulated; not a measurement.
{"material": "amorphous SiO₂/largely crystalline HfO₂ with an oxide layer of 75% V and 25% Be", "family": "dipole layers between amorphous silica and largely crystalline hafnia", "design": {"dopant": "Be", "codopant": "V", "share": 75}, "added_cations_1e14_per_cm2": {"Be": 1.81, "V": 5.44}, "method": "Learned potentials made this structure. NEP89 quenched the two films, and PET-MAD relaxed them, and then, with every mass set to 25 u, melted the middle of the stack at 5000 K, held it at 3200 K for 4.5 ps, cooled it to 1400 K in 9 ps and then to 100 K, and relaxed it. r²SCAN at 500 eV (PAW, Γ point, dipole correction) then relaxed it for up to 12 steps, towards 0.12 eV/Å. Atoms tagged 0 stayed where the potentials put them, and those tagged 2 moved as one body. The undoped stacks' and crystalline oxides' values were calculated beforehand in the DFT code, with the same PAW files. A threshold shift is the vacuum step of a blank, which is the same stack with a layer of HfO₂, less this stack's.", "check_against_measurements": "This method missed its check: for six elements, differences between mean shifts were 0.32 V off, where 0.25 was allowed and predicting no change gives 0.44. That supports a large change's direction, and not its size. The other quantities are unchecked. No measured shift was compared for Be. No measured shift was compared for V.", "limits": "There is no silicon channel, gate metal or fixed charge, and the layer was put at the interface by hand. The potentials have no explicit long-range electrostatics. PET-MAD's energies favour large dipoles more than r²SCAN's do, so it probably exaggerates differences between layers. The slab's free faces can set its gap. The melt's height is fixed by an assumed volume for each oxide, which the added thickness mostly repeats.", "note": "This is one small glass. Its step scatters from glass to glass by 0.6 to 1.2 V, depending on the layer, so only the mean of many is a prediction. A state's shares are as the DFT code divides it among the atoms, and another division would give other shares.", "zero_of_the_shifts": "The blank only adds HfO₂ to HfO₂, which should shift nothing, yet its vacuum step lies 0.26 ± 0.05 V from that of the stack with no layer, for an unknown cause. So the zero of these shifts is unsure by about that much, and those from the blank were mostly more negative than the measured ones.", "threshold_shift_of_all_cells_V": {"mean": 0.0, "standard_error": 0.072, "cells": 127, "mean_from_the_stack_with_no_layer": 0.265}, "r2SCAN": {"vacuum_step_hafnia_less_silica_eV": 0.0, "slab_gap_eV": 1.569, "highest_filled_state_shares": {"O": 0.96, "Si": 0.0, "Hf": 0.04, "V": 0.0, "Be": 0.0}, "lowest_empty_state_shares": {"O": 0.27, "Si": 0.01, "Hf": 0.01, "V": 0.72, "Be": 0.0}, "threshold_shift_V": -1.525, "largest_force_left_eV_per_angstrom": 0.079, "dopants": {"Be": {"effective_coordination_number": 3.2, "oxygen_bond_angstrom": 1.582, "share_of_its_oxygens_on_Si": 0.14, "share_of_its_oxygens_on_Hf": 0.57}, "V": {"effective_coordination_number": 3.98, "oxygen_bond_angstrom": 1.722, "share_of_its_oxygens_on_Si": 0.09, "share_of_its_oxygens_on_Hf": 0.68}}, "Si_O_Si_bridges": 43, "oxygens_on_one_Si": 10, "O_O_bonds": 0}, "structure_from_the_learned_potentials": {"cell_angstrom": [10.5, 10.5, 29.0], "elements": "O Si Si O O O Si O O O O Si O Si Si O Si Si O O O Si Si O O O O O O O O O Si O O O Si Si O O O Si O O O O Si O Si O Si O O O O Si O O Si Si O O Si Si O O Si O Si O O O Hf O O Hf O O Hf O O O Hf Hf Hf O O Hf O O Hf O O Hf O O O Hf O O O O O O Hf Hf O O O O O O O O O O O Hf Hf O O O O O O Hf Hf O O Hf O O Hf Hf Hf O O O O Hf O Hf Hf Hf V O V Be Be O O V O O O O O O O O O V V O O O V O O", "tags": "1101111001111010111110111011011110010100000000110000011001111100100100001221221122211221221112221111111221112112122212211121221222112222211112211111111111111111111111111", "positions_angstrom": [[1.513, 0.556, 8.497], [2.935, 7.008, 11.019], [0.545, 3.571, 8.653], [1.938, 0.76, 11.06], [10.091, 4.256, 9.795], [8.522, 2.57, 11.152], [1.748, 5.732, 13.739], [4.433, 6.752, 5.066], [5.133, 9.379, 5.562], [10.492, 7.168, 11.44], [4.898, 5.466, 9.302], [8.982, 6.838, 11.028], [5.963, 1.46, 14.338], [8.955, 9.348, 6.702], [4.773, 9.184, 11.873], [5.259, 4.156, 5.122], [0.634, 8.67, 11.276], [7.716, 9.206, 12.618], [0.511, 1.869, 13.293], [1.698, 2.853, 9.481], [8.608, 5.272, 11.61], [8.358, 6.497, 7.956], [2.321, 1.373, 9.655], [0.9, 7.056, 14.105], [9.829, 3.471, 15.226], [4.256, 7.725, 7.503], [8.874, 6.633, 9.454], [2.183, 8.405, 10.964], [6.817, 6.023, 7.88], [7.946, 0.183, 11.962], [7.531, 3.825, 13.742], [3.614, 9.79, 12.754], [5.259, 0.509, 9.312], [9.848, 2.943, 7.679], [9.446, 10.3, 7.916], [0.021, 0.892, 17.289], [4.066, 5.213, 5.5], [0.634, 3.1, 14.278], [5.896, 3.523, 7.532], [5.955, 1.586, 5.607], [10.474, 4.151, 5.389], [6.244, 3.152, 5.986], [1.408, 8.662, 7.74], [2.59, 8.597, 5.499], [10.284, 9.016, 5.777], [8.441, 7.936, 7.276], [8.65, 4.003, 10.457], [0.514, 9.487, 12.644], [6.064, 0.06, 6.22], [7.864, 3.404, 5.8], [1.165, 8.214, 6.206], [2.559, 4.74, 5.052], [1.379, 4.453, 7.555], [6.674, 1.163, 9.784], [3.516, 2.022, 13.071], [1.242, 4.994, 6.004], [0.971, 6.608, 6.035], [2.759, 6.505, 9.478], [7.299, 1.485, 11.258], [0.465, 9.839, 8.511], [5.01, 9.76, 10.359], [7.275, 4.208, 9.633], [9.262, 3.897, 6.464], [3.867, 6.323, 8.293], [4.621, 6.737, 14.357], [5.434, 0.229, 7.72], [4.122, 8.143, 5.905], [10.495, 9.36, 9.979], [6.134, 4.733, 8.593], [9.126, 5.378, 7.106], [7.634, 10.082, 6.063], [3.843, 5.244, 7.099], [9.919, 7.814, 18.504], [5.429, 7.793, 22.131], [5.427, 0.016, 21.938], [10.477, 8.683, 14.689], [8.928, 7.792, 22.13], [7.18, 5.306, 23.892], [3.135, 3.946, 16.436], [10.438, 6.48, 20.148], [8.931, 0.016, 21.938], [0.178, 2.866, 23.942], [8.928, 4.013, 23.519], [2.236, 2.503, 19.696], [8.735, 5.076, 19.889], [3.677, 5.307, 23.893], [8.926, 2.542, 22.13], [1.966, 0.495, 13.007], [3.677, 8.115, 23.944], [7.178, 2.865, 23.948], [1.99, 5.662, 19.594], [7.794, 8.324, 18.328], [3.856, 0.828, 15.823], [8.93, 9.262, 23.521], [0.179, 8.115, 23.944], [0.179, 0.057, 23.895], [7.964, 5.698, 15.564], [5.262, 5.204, 19.841], [7.473, 3.145, 16.556], [2.615, 6.053, 12.298], [4.976, 2.79, 17.417], [4.719, 3.326, 15.086], [1.63, 7.788, 18.835], [0.177, 5.307, 23.893], [1.929, 4.012, 23.519], [6.214, 9.523, 18.047], [8.86, 6.006, 18.131], [0.822, 4.025, 19.668], [7.178, 0.055, 23.895], [2.011, 0.055, 18.723], [1.27, 10.25, 14.942], [8.93, 5.266, 21.935], [6.453, 0.675, 16.903], [1.929, 0.015, 21.938], [5.429, 5.267, 21.936], [5.429, 2.542, 22.132], [4.482, 9.345, 19.198], [5.429, 4.013, 23.519], [7.178, 6.678, 22.419], [6.106, 9.089, 12.775], [2.538, 5.28, 17.735], [3.756, 1.298, 20.366], [1.929, 2.541, 22.13], [7.202, 6.269, 20.323], [3.678, 2.866, 23.945], [3.678, 1.426, 22.421], [7.089, 6.728, 17.112], [7.179, 8.114, 23.946], [1.927, 5.266, 21.936], [1.929, 9.262, 23.52], [8.586, 1.644, 18.868], [5.874, 8.216, 16.657], [0.177, 6.677, 22.418], [5.429, 9.263, 23.521], [0.177, 1.427, 22.419], [1.928, 7.793, 22.128], [3.678, 0.056, 23.896], [3.792, 6.548, 20.269], [7.052, 3.794, 19.661], [1.934, 0.709, 16.638], [1.778, 2.671, 15.39], [7.177, 1.427, 22.421], [3.678, 6.678, 22.418], [6.703, 2.279, 18.396], [5.283, 1.67, 15.892], [0.812, 4.454, 13.378], [10.011, 0.761, 18.921], [7.602, 5.065, 12.857], [4.916, 0.229, 20.288], [2.894, 9.186, 16.892], [3.925, 1.436, 9.409], [5.015, 6.18, 12.944], [2.412, 2.418, 17.728], [8.615, 8.934, 13.925], [10.167, 8.214, 16.588], [6.228, 0.674, 19.515], [4.786, 4.437, 12.763], [9.816, 9.629, 19.33], [8.069, 8.055, 11.488], [2.65, 5.205, 14.949], [4.479, 7.49, 11.515], [2.796, 9.078, 18.524], [8.19, 4.021, 15.32], [6.024, 2.171, 11.987], [0.412, 1.506, 20.209], [6.704, 6.263, 12.928], [4.972, 2.734, 13.326], [3.581, 4.03, 19.88], [5.742, 5.666, 17.969]]}, "structure_after_r2SCAN": {"cell_angstrom": [10.5, 10.5, 29.0], "elements": "O Si Si O O O Si O O O O Si O Si Si O Si Si O O O Si Si O O O O O O O O O Si O O O Si Si O O O Si O O O O Si O Si O Si O O O O Si O O Si Si O O Si Si O O Si O Si O O O Hf O O Hf O O Hf O O O Hf Hf Hf O O Hf O O Hf O O Hf O O O Hf O O O O O O Hf Hf O O O O O O O O O O O Hf Hf O O O O O O Hf Hf O O Hf O O Hf Hf Hf O O O O Hf O Hf Hf Hf V O V Be Be O O V O O O O O O O O O V V O O O V O O", "tags": "1101111001111010111110111011011110010100000000110000011001111100100100001221221122211221221112221111111221112112122212211121221222112222211112211111111111111111111111111", "positions_angstrom": [[1.518, 0.567, 8.479], [2.921, 7.06, 11.02], [0.545, 3.571, 8.653], [1.939, 0.782, 11.046], [10.094, 4.285, 9.78], [8.525, 2.618, 11.146], [1.737, 5.854, 13.753], [4.433, 6.752, 5.066], [5.133, 9.379, 5.562], [10.465, 7.247, 11.466], [4.894, 5.463, 9.296], [8.968, 6.91, 11.014], [5.904, 1.589, 14.29], [8.955, 9.348, 6.702], [4.748, 9.26, 11.875], [5.259, 4.156, 5.122], [0.631, 8.738, 11.284], [7.691, 9.27, 12.586], [0.514, 2.009, 13.263], [1.693, 2.864, 9.484], [8.599, 5.341, 11.592], [8.358, 6.497, 7.956], [2.321, 1.386, 9.643], [0.917, 7.195, 14.114], [9.782, 3.578, 15.222], [4.256, 7.725, 7.503], [8.896, 6.661, 9.442], [2.171, 8.456, 10.951], [6.817, 6.023, 7.88], [7.892, 0.254, 11.945], [7.512, 3.932, 13.725], [3.599, 9.885, 12.756], [5.26, 0.556, 9.303], [9.848, 2.943, 7.679], [9.446, 10.3, 7.916], [-0.054, 1.051, 17.231], [4.066, 5.213, 5.5], [0.594, 3.229, 14.278], [5.896, 3.523, 7.532], [5.955, 1.586, 5.607], [10.474, 4.151, 5.389], [6.244, 3.152, 5.986], [1.408, 8.662, 7.74], [2.59, 8.597, 5.499], [10.284, 9.016, 5.777], [8.441, 7.936, 7.276], [8.657, 4.054, 10.462], [0.514, 9.592, 12.624], [6.064, 0.06, 6.22], [7.864, 3.404, 5.8], [1.165, 8.214, 6.206], [2.559, 4.74, 5.052], [1.379, 4.453, 7.555], [6.669, 1.229, 9.756], [3.478, 2.168, 13.017], [1.242, 4.994, 6.004], [0.971, 6.608, 6.035], [2.77, 6.533, 9.482], [7.274, 1.565, 11.24], [0.47, 9.851, 8.505], [5.005, 9.824, 10.36], [7.282, 4.236, 9.633], [9.262, 3.897, 6.464], [3.867, 6.323, 8.293], [4.662, 6.851, 14.368], [5.434, 0.229, 7.72], [4.122, 8.143, 5.905], [10.49, 9.391, 9.97], [6.134, 4.733, 8.593], [9.126, 5.378, 7.106], [7.634, 10.082, 6.063], [3.843, 5.244, 7.099], [9.801, 7.984, 18.474], [5.309, 8.012, 22.098], [5.307, 0.235, 21.905], [10.464, 8.812, 14.674], [8.808, 8.012, 22.097], [7.06, 5.526, 23.86], [3.103, 4.085, 16.455], [10.308, 6.682, 20.114], [8.811, 0.235, 21.905], [0.058, 3.085, 23.91], [8.808, 4.233, 23.486], [2.141, 2.729, 19.695], [8.605, 5.277, 19.873], [3.557, 5.526, 23.86], [8.806, 2.761, 22.097], [1.95, 0.616, 13.014], [3.557, 8.334, 23.912], [7.058, 3.084, 23.915], [1.871, 5.867, 19.567], [7.703, 8.49, 18.305], [3.79, 0.991, 15.783], [8.81, 9.482, 23.488], [0.059, 8.334, 23.911], [0.059, 0.276, 23.862], [7.916, 5.819, 15.559], [5.146, 5.435, 19.819], [7.374, 3.272, 16.51], [2.584, 6.133, 12.301], [4.893, 2.959, 17.363], [4.692, 3.456, 15.037], [1.519, 7.937, 18.775], [0.057, 5.526, 23.86], [1.809, 4.232, 23.486], [6.131, 9.693, 18.065], [8.736, 6.188, 18.101], [0.717, 4.228, 19.634], [7.058, 0.275, 23.862], [1.894, 0.174, 18.713], [1.238, 10.387, 14.923], [8.81, 5.486, 21.902], [6.35, 0.832, 16.89], [1.809, 0.235, 21.905], [5.309, 5.486, 21.904], [5.309, 2.761, 22.099], [4.382, 9.531, 19.195], [5.309, 4.232, 23.487], [7.058, 6.897, 22.386], [6.086, 9.134, 12.765], [2.456, 5.416, 17.721], [3.644, 1.49, 20.325], [1.809, 2.76, 22.097], [7.075, 6.475, 20.283], [3.558, 3.085, 23.912], [3.558, 1.646, 22.388], [6.985, 6.908, 17.067], [7.059, 8.334, 23.914], [1.807, 5.486, 21.903], [1.808, 9.482, 23.487], [8.489, 1.812, 18.781], [5.779, 8.421, 16.654], [0.057, 6.896, 22.385], [5.309, 9.482, 23.488], [0.057, 1.646, 22.387], [1.808, 8.012, 22.095], [3.558, 0.276, 23.863], [3.682, 6.776, 20.21], [6.94, 3.984, 19.631], [1.872, 0.856, 16.649], [1.746, 2.814, 15.381], [7.057, 1.646, 22.388], [3.558, 6.897, 22.386], [6.612, 2.464, 18.39], [5.22, 1.816, 15.864], [0.767, 4.599, 13.404], [9.926, 0.941, 18.864], [7.603, 5.164, 12.844], [4.813, 0.44, 20.284], [2.84, 9.362, 16.879], [3.92, 1.474, 9.371], [5.049, 6.298, 12.952], [2.353, 2.557, 17.726], [8.606, 9.001, 13.878], [10.092, 8.375, 16.554], [6.127, 0.873, 19.504], [4.815, 4.573, 12.734], [9.713, 9.814, 19.274], [8.043, 8.137, 11.43], [2.666, 5.335, 14.935], [4.457, 7.569, 11.516], [2.712, 9.218, 18.513], [8.144, 4.146, 15.311], [6.004, 2.284, 11.937], [0.305, 1.696, 20.146], [6.738, 6.379, 12.929], [4.951, 2.849, 13.293], [3.49, 4.234, 19.874], [5.642, 5.846, 17.92]]}, "run_times": ["melt and quench of 2 cells with the learned potential PET-MAD, 64 runs (169 atoms): 3,076 to 5,686 s each on 4 vCPUs (AMD EPYC, Intel Xeon).", "r²SCAN relaxation, 127 runs (169 atoms): 107 to 1,197 s each on 16 vCPUs (AMD EPYC, Intel Xeon).", "HSE06 single point, 4 runs (169 atoms): 589 to 665 s each on 16 vCPUs (AMD EPYC)."]}